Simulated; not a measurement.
{"formula": "BiInSn2Br8", "space_group": "P-1", "property": "Mössbauer parameters", "of": {"nucleus": "119Sn"}, "method": {"name": "r²SCAN+rVV10", "program": "dft", "known_error": "In our tests its isomer shifts missed 27 measured ones by 0.12 mm/s on average, and its splittings were typically a quarter off, and too large for tin(II)."}, "notes": ["The parameters are for atoms at rest. Velocities are for the γ ray of 23.87 keV. The splitting has the sign of eQVzz, for the excited level's tabulated quadrupole moment Q of −132 mb (Stone, IAEA, INDC(NDS)-0833, 2021).", "The isomer shift is against CaSnO₃ or SnO₂, from the density at the nucleus by a straight line that is fitted to the measured shifts of 27 sites. How well it ranks similar crystals hasn't been tested.", "Spin–orbit coupling is left out, which can move the gradients at and beside Bi, In and Sn. In our tests it moved some heavy elements' by next to nothing, and Bi's in Bi₂Se₃ by over half.", "The remaining notes are on the crystal's structure and ground state.", "Without spin–orbit coupling, the gap in r²SCAN+rVV10 of a compound of Pb, Bi or Po can be far wider than the real one, as it is in PbTe and Bi₂Te₃.", "With spin–orbit coupling a gap in r²SCAN+rVV10 is usually too narrow, so it needn't be nearer the real one than the gap without."], "structure": {"cell": {"a": 6.606, "b": 7.068, "c": 9.205, "alpha": 85.66, "beta": 87.16, "gamma": 89.85}, "sites": [["Bi", "1a", 0, 0, 0], ["In", "1b", 0, 0, 0.5], ["Sn", "2i", 0.5117, 0.5017, 0.7446], ["Br", "2i", 0.2463, 0.8413, 0.7761], ["Br", "2i", 0.2398, 0.3423, 0.9752], ["Br", "2i", 0.2661, 0.8595, 0.2219], ["Br", "2i", 0.2564, 0.373, 0.5512]], "relaxed_in": "r²SCAN+rVV10", "starting_structure": "a calculated one from the Alexandria database"}, "values": {"sites": {"Sn": {"isomer_shift_mm_per_s": 3.99, "quadrupole_splitting_mm_per_s": 0.7, "Vzz_1e21_V_per_m2": -8.39, "asymmetry": 0.14, "Vzz_axis": "towards a neighbouring Br"}}}, "ground_state": {"method": "r²SCAN+rVV10", "program": "dft", "energy_above_hull_meV_per_atom": 87, "magnetic_order": "none"}, "notes_on_the_results": {"notes": ["By Löwdin's projections, Sn's valence shell holds 1.92 s and 1.46 p electrons, of which the p orbital along the axis of Vzz holds 0.52 electrons, and the two across it 0.47 each on average. These counts move charge from anions to cations, so they compare only between sites with like neighbours, and to about 0.03 electron. In our tests an imbalance of under 0.2 electron followed the gradient poorly. In a few test crystals an s electron was worth about +3.6 mm/s of shift, and a p electron −0.4."]}, "run_times": {"this_property": ["r²SCAN+rVV10 single point with electric field gradients (12 atoms, 96 k-points): 30 s on 16 vCPUs (Intel Xeon).", "r²SCAN+rVV10 single point (12 atoms, 96 k-points): 22 s on 16 vCPUs (Intel Xeon).", "Together these used 14 vCPU-minutes."]}}